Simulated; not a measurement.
{"formula": "Ta3Rh3Pd2", "space_group": "Pmmm", "property": "electric field gradients and quadrupole couplings", "method": {"name": "r²SCAN", "program": "our DFT code", "known_error": "In our tests on 74 crystals, 83 quadrupole couplings of various elements lay typically 10% from the measured ones, and within 25% four times in five, though small ones can be far off."}, "notes": ["The gradients are for atoms at rest. Vzz is the tensor's principal value of largest size. A coupling is the size of eQVzz/h, for the isotope's tabulated quadrupole moment Q (Stone, IAEA, INDC(NDS)-0833, 2021). A site's number counts its element's sites in the structure's order.", "Spin–orbit coupling is left out, which can move the gradients at and beside Ta. In our tests it moved some heavy elements' by next to nothing, and Bi's in Bi₂Se₃ by over half.", "The gradient at Pd is what is left of large parts that cancel. In our repeats of gradients over 0.3 × 10²¹ V/m² that passed our other checks, our DFT code's and VASP's sizes differed by over a quarter at 3 of 36 sites of Pd and 12 of 55 of Pt."], "caution": "Some of these results are doubtful; see the notes after them.", "structure": {"cell": {"a": 3.94, "b": 3.945, "c": 7.864}, "sites": [["Ta", "1a", 0, 0, 0], ["Ta", "2r", 0, 0.5, 0.2654], ["Rh", "1c", 0, 0, 0.5], ["Rh", "1f", 0.5, 0.5, 0], ["Rh", "1h", 0.5, 0.5, 0.5], ["Pd", "2s", 0.5, 0, 0.2534]], "relaxed_in": "r²SCAN", "starting_structure": "a calculated one from the Alexandria database"}, "values": {"sites": {"Ta1": {"Vzz_1e21_V_per_m2": -5.05, "asymmetry": 0.48, "isotope": "181Ta", "quadrupole_coupling_size_MHz": 387, "highest_NQR_line_MHz": 81.0}, "Ta2": {"Vzz_1e21_V_per_m2": -5.21, "asymmetry": 0.16, "isotope": "181Ta", "quadrupole_coupling_size_MHz": 400, "highest_NQR_line_MHz": 85.4}, "Rh1": {"Vzz_1e21_V_per_m2": 5.49, "asymmetry": 0.7}, "Rh2": {"Vzz_1e21_V_per_m2": 1.95, "asymmetry": 0.79}, "Rh3": {"Vzz_1e21_V_per_m2": -4.55, "asymmetry": 0.95}, "Pd": {"Vzz_1e21_V_per_m2": 4.11, "asymmetry": 0.68, "Vzz_axis": "along a", "isotope": "105Pd", "quadrupole_coupling_size_MHz": 65.6, "highest_NQR_line_MHz": 18.3}}}, "ground_state": {"method": "r²SCAN", "program": "our DFT code", "energy_above_hull_meV_per_atom": 87, "magnetic_order": "none"}, "notes_on_the_results": {"notes": ["By Löwdin's projections, Pd's d orbitals hold 9.13 electrons, and dxy + dx²−y² − (dxz + dyz)/2 − dz² is +0.06, with z along the axis of Vzz. These counts move charge from anions to cations, so they compare only between sites with like neighbours, and to about 0.03 electron. A positive imbalance makes Vzz more positive, but uneven p orbitals, which aren't counted, often outweigh it.", "At Ta1, Ta2, Rh1, Rh2 and Rh3, a coarser mesh of k-points may change the gradient by up to a quarter, or by 0.04 × 10²¹ V/m² where it is small.", "Where the asymmetry is near 1, Vzz's sign and axis say little."]}, "run_times": {"this_property": ["Our DFT code, r²SCAN single point with electric field gradients, 2 runs (8 atoms): 21 s (3,150 k-points) and 22 s (1,408 k-points) on 16 vCPUs (Intel Xeon).", "Our DFT code, r²SCAN single point (8 atoms, 700 k-points): 55 s on 4 vCPUs (Intel Xeon).", "Together these used 15 vCPU-minutes."]}}